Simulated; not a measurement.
{"step": "Al(Me-amd)(CH3)* → Al(Me-amd)* + CH3*", "abbreviations": {"Me-amd": "N,N'-dimethylacetamidinate, C4H9N2"}, "face": "RhAl(110)", "about": "Part of a network of reactions for the thermal atomic layer deposition of RhAl on itself. The slab was cut from the crystal at rev-vdW-DF2's lattice (a = 2.990 Å), and is 6.4 Å thick, with its lowest 50% of atoms held and Al and Rh outermost. In rev-vdW-DF2 it had the lowest surface energy of 8 endings of 5 low-index faces that aren't polar, each in its smallest cell, at chemical potentials midway between those of the film's equilibria with its two neighbouring solids. In rev-vdW-DF2's tests of this slab with Cl, CO and an adatom, a finer k-mesh than the energies' moved an energy of adsorption by up to 0.04 eV (2.3%), a wider cell (where the site was the same) by 0.009 eV (0.5%), and more held layers by 0.06 eV (3.7%), where the percentages are of those energies' mean size.", "method": "Plane-wave PAW DFT in our DFT code. rev-vdW-DF2 made the structures and vibrations, from starts that learned potentials proposed, and r²SCAN+rVV10, optB88-vdW and RPBE are single points on those structures. optB88-vdW is close kin to rev-vdW-DF2, so their agreement shows little, and RPBE has no dispersion, so it binds large fragments too weakly. A star marks what is adsorbed. Each fragment is alone in its cell on a clean face, where a film that grows is crowded and rough. Energies are electronic, with no zero-point energy unless they say so. The slab is Al32Rh32, with its lowest 32 atoms held, in a cell of 1.01 nm² by 25 Å, with a dipole correction. Its k-mesh is 2×2 shifted for structures and 3×3 for energies, which are extrapolated from a Gaussian smearing of 0.2 eV. Each energy had a search for lower electronic states. rev-vdW-DF2's also tested for a magnet, and the other methods have spin only where it found one. Wavenumbers are with the slab held still, so by the reduced mass the stretch of a bond to one of its atoms is too low, by up to about half where that atom is much the lighter. Reactants and products are each at their lowest found, and apart, from runs that aren't among those timed here. Atoms count as bonded within 1.22 times the sum of their covalent radii plus 0.1 Å, and hollows of different stacking aren't told apart.", "search": "The learned potential PET-MAD began 18 scans and 40 guesses with the bonds half made, and refined the lowest, which it also tried at 24 other places. Another learned potential climbed from 32 copies of the lowest tops. DFT tried 3 of the lowest paths, and a lower one may exist. Moves between sites and conformers are taken to be faster than the step. One calculator jumped between all these structures, which is the likely cause of any warning on its trajectory's energy.", "known_errors": ["Against 15 barriers of small molecules on Ru, Rh, Ir and NiAl, derived from measurements (three are those of functionals that match molecular beams, one of them RPBE), the mean absolute error was 0.41 eV (46% of the mean size) in rev-vdW-DF2, 0.50 (55%) in r²SCAN+rVV10, 0.35 (39%) in optB88-vdW and 0.16 (18%) in RPBE. On average rev-vdW-DF2 put the 7 from the gas 0.56 eV (77%) too low, the 5 splittings on the surface 0.29 eV (31%) too low and the 3 recombinations 0.28 eV (22%) too high. In rev-vdW-DF2, 29 differences between them of over 0.2 eV (0.87 on average) were 58% off, and 86% had the right sign. So rev-vdW-DF2 missed our pass mark (0.2 eV and 25%, with differences under 50% off and 85% right in sign). RPBE met it. Trends between faces are barely tested. No measured case had a halogen, a precursor or a large ligand, or was on Mo or a silicide.", "In all 26 whole reactions that were checked against tabulated enthalpies (of metal halides, carbonyls and RuO₄), all four methods put the way from the gaseous precursor to the film too far uphill, by a mean 1.6 to 1.9 eV a molecule (47% to 57% of the mean size). Their spread doesn't show this error, and how it's shared among the steps is unknown.", "A random 162 steps were searched again on PET-MAD alone, about three times as hard and from another seed. In rev-vdW-DF2 its top was over 0.1 eV lower (about 14% of a typical barrier) in 24, and that much higher in 11. Only 10 of the lower ones were converged saddles that lead to the products, and those were at most 0.5 eV lower.", "As a test of the program alone, VASP made r²SCAN+rVV10 single points on the same structures for 1099 steps of smaller fragments without spin. Its barriers differed from our DFT code's by a mean 0.004 eV (0.6% of their mean size), and by at most 0.03."], "outcome": "The top is a saddle that was converged on DFT's forces, with a negative curvature along its mode. DFT relaxations from its two sides gave the structures before and after it. Those could stop at 0.05 eV/Å, so either may be a shelf and no true minimum.", "reaction_energy_eV": {"rev-vdW-DF2": 0.07, "r²SCAN+rVV10": -0.09, "optB88-vdW": 0.23, "RPBE": -0.2, "range": "0.43 eV, 292% of their mean size (0.32 eV without RPBE)", "signs": "differ"}, "in_rev-vdW-DF2": {"apart": {"Al(Me-amd)(CH3)*": "Al to 1 Al and 1 Rh; N to 1 Al", "Al(Me-amd)*": "Al to 2 Al and 2 Rh", "CH3*": "C to 1 Al and 2 Rh"}, "along_the_path": {"before": {"parting_Al1–C2_Å": 1.97, "bonded": "Al to 1 Al and 1 Rh; N to 1 Al"}, "top": {"eV_against_the_top_on_the_structures_mesh": 0.0, "parting_Al1–C2_Å": 2.67, "bonded": "Al to 2 Al and 2 Rh; C to 1 Al"}, "after": {"eV_against_the_top_on_the_structures_mesh": -0.45, "parting_Al1–C2_Å": 3.74, "bonded": "Al to 2 Al and 2 Rh; C to 1 Al and 2 Rh"}}, "at_the_top": {"bonds_to_the_slab_Å": {"Al1–Rh(s)": [2.52, 2.53], "Al1–Al(s)": [2.69, 3.03], "C2–Al(s)": [2.12]}, "own_bonds_Å": {"Al1–N10": 1.94, "C6–N10": 1.44, "Al1–C11": 2.36, "N10–C11": 1.34, "C11–C12": 1.49, "Al1–N16": 1.94, "C11–N16": 1.34, "N16–C17": 1.44}, "bader_charge_e": 0.39, "bader_charges_e": {"Al1": 1.96, "C2": -0.7, "C6": 0.36, "N10": -1.35, "C11": 0.98, "C12": 0.01, "N16": -1.36, "C17": 0.36}, "work_function_eV": {"clean": 5.05, "with_it": 3.48}, "d_band_centre_of_the_bonded_atoms_when_clean_eV": -1.61, "largest_move_of_a_slab_atom_Å": 0.14, "wavenumbers_cm-1": "149i 26 30 45 57 75 89 98 123 130 137 158 195 204 234 262 273 311 367 499 520 556 580 582 604 795 932 1010 1062 1087 1107 1123 1137 1177 1248 1347 1347 1371 1381 1400 1416 1427 1440 1441 1446 1448 1497 1514 2764 2861 2889 2896 2938 2944 2952 2987 2990 2993 3015 3053", "structure_Å": "Al1 0.00 0.00 1.89; C2 2.31 -1.32 2.12; H3 2.09 -0.50 2.84; H4 3.42 -1.31 2.08; H5 2.02 -2.28 2.58; C6 -1.52 -2.04 3.85; H7 -1.05 -2.60 4.67; H8 -2.55 -1.77 4.15; H9 -1.60 -2.72 2.98; N10 -0.74 -0.89 3.45; C11 -0.62 0.24 4.16; C12 -1.24 0.50 5.49; H13 -0.58 1.12 6.11; H14 -1.47 -0.43 6.02; H15 -2.18 1.06 5.35; N16 0.09 1.13 3.46; C17 0.34 2.49 3.87; H18 -0.58 3.09 3.97; H19 0.97 2.98 3.11; H20 0.89 2.54 4.83; Al(s) 1.63 -1.19 0.12; Al(s) -1.91 1.34 -0.03; Rh(s) 0.69 1.29 -0.17; Rh(s) -1.00 -1.09 -0.15"}}, "run_times": ["a search for a fragment's poses with the learned potential PET-MAD (84 atoms): 620 s on 16 vCPUs (AMD EPYC).", "a search for a step's saddles with the learned potential PET-MAD (84 atoms): 1,639 s on 16 vCPUs (Intel Xeon).", "rev-vdW-DF2 search for a saddle and its ends in our DFT code, with the learned potential PET-MAD choosing the steps, 2 runs (84 atoms): 502 to 2,052 s each on 16 vCPUs (AMD EPYC, Intel Xeon).", "rev-vdW-DF2 relaxation of a slab in our DFT code (64 atoms): 21 s on 16 vCPUs (AMD EPYC).", "rev-vdW-DF2 single point on a slab in our DFT code, with a search for lower electronic states, 3 runs (64 to 84 atoms): 12 to 317 s each on 16 vCPUs (AMD EPYC, Intel Xeon).", "r²SCAN+rVV10 single point on a slab in our DFT code, with a search for lower electronic states, 2 runs (64 to 84 atoms): 72 to 465 s each on 16 vCPUs (AMD EPYC, Intel Xeon).", "optB88-vdW single point on a slab in our DFT code, with a search for lower electronic states, 2 runs (64 to 84 atoms): 21 to 56 s each on 16 vCPUs (AMD EPYC).", "RPBE single point on a slab in our DFT code, with a search for lower electronic states, 2 runs (64 to 84 atoms): 18 to 35 s each on 16 vCPUs (AMD EPYC, Intel Xeon).", "searches for saddles and their ends with a learned potential, and not DFT (84 atoms): 9 s on one shared H100.", "rev-vdW-DF2 force constants of an adsorbate by finite differences in our DFT code, 4 runs (84 atoms): 385 to 899 s each on 16 vCPUs (AMD EPYC, Intel Xeon)."]}